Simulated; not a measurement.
{"reaction": "[Ce(H₂O)₈]³⁺ + C₂F₃O₂⁻ ⇌ [Ce(C₂F₃O₂)(H₂O)₈]²⁺", "what": "Binding of C₂F₃O₂⁻, to give Ce(III) with 1 × trifluoroacetate, at a net charge of +2", "ligand": {"name": "trifluoroacetate", "as_a_neutral_molecule": "C₂HF₃O₂", "SMILES_without_its_movable_protons,_and_with_its_donors_numbered": "[O-:1]C(C(F)(F)F)=[O:2]"}, "about": "An equilibrium in water at 25 °C and infinite dilution, of the sort that decides what wet etches, cleans and polishes dissolve and keep in solution. A complex here has one central atom, and is given in its lowest form found, with whatever number of bound waters that has. Ions and ligands are crossed to fill series, so many of these species would really precipitate, polymerise or react further, or form too slowly to be seen, and none of that is considered.", "series": ["Binding of C₂F₃O₂⁻, to give M(III) with 1 × trifluoroacetate, at a net charge of +2", "Binding of L, with a charge of −1, to give Ce(III) with 1 × L, at a net charge of +2", "Binding of C₂F₃O₂⁻, to give Ce(III) with n × trifluoroacetate, at a net charge of +3 − n"], "method": {"solvent": "There are two models of the water, both inside a continuum. The fuller one gives each solute 12 explicit outer waters, beyond any that are bound to its centre. The other has no outer waters. The continuum has no hydrogen bonds, and hydrates small or highly charged ions too weakly, so without outer waters a reaction that neutralises charge is often too favourable by many powers of ten.", "structures": "The learned potential OrbMol-v2, with a cheap continuum and corrections from DFT, searched the number of bound waters, the donors, the protons' places, the shape and the conformation. The lowest forms were then relaxed in B3LYP-D4 by PySCF, in C-PCM water with SMD's radii, with def2-SVP on H to F, def2-TZVP on heavier atoms (less the main groups' f functions), and diffuse functions on N, chalcogens and halogens. They were ranked by their free energy in ωB97M-V, the main method, less 8 kJ/mol for each bound water, which is our estimate of its gain from outer waters. The lowest was given outer waters, as were any close second and any likely form with one or two more bound waters, which may last only among outer ones. The lowest of those was then taken, by that method and the potential's vibrations, or by DFT's own where those were in doubt. It's used in every method. The model with no outer waters uses the form from which that cluster was begun, which needn't be its own lowest. Except under its clusters, a species is described below as it is with no outer waters.", "outer_waters": "The learned potential searched about 250 arrangements of the outer waters on that form, and B3LYP-D4 relaxed the whole of the likeliest cluster in which the solute keeps its protons and ligands. Its vibrations are from one-sided differences of DFT's forces, less the potential's estimate of their anharmonic error. A solute X has the chemical potential of X(H₂O)₁₂, less that of (H₂O)₁₂ at a twelfth of the liquid's concentration. One minimum so stands for the liquid's many arrangements. Bound waters may come off as it relaxes, which leaves more than 12 outer ones, and those further ones are subtracted at water's own chemical potential. The solute's conformation isn't searched again among the waters, so it may keep an inner hydrogen bond that they would really open. A free ligand, or an ion with only water's ligands, usually has the mean of two or three independent searches. Any CCSD(T) value with outer waters is ωB97M-V's, plus what CCSD(T) changes in the reaction without them, in which each proton is for this counted as H₃O⁺ less H₂O. There is none if a species has another form among the waters.", "free_energies": "All methods share the terms for nuclear motion: a rigid rotor with B3LYP-D4's unscaled harmonic vibrations, from differences of its forces, with Grimme's free-rotor entropy for modes under about 100 cm⁻¹. Small imaginary wavenumbers, which waters' nearly free turns often give, count as real. The terms include the spin's multiplicity and the symmetry number, which for a complex and its clusters is that of its donors on the nearest ideal polyhedron, halved if it's chiral and its ligand isn't. A linear complex has the whole molecule's, if that is larger. Other forms, conformers and orbital degeneracy aren't counted. Solutes are at 1 mol/L, and water is the pure liquid.", "stand_ins": "So it searched again, with a closed-shell element standing in for the centre, for the forms and outer waters of [Ce(H₂O)₈]³⁺, and for the forms and outer waters of [Ce(C₂F₃O₂)(H₂O)₈]²⁺. DFT relaxed both results with the real element, and the second was taken if it was clearly lower or a new form.", "energies": "Final energies are single points by PySCF, in the def2-TZVPD basis with density fitting, in SMD's continuum of water at 25 °C, with SMD18's radii for Br and I and at least 2 Å for each metal. Elements past Kr have def2's scalar-relativistic core potentials, and there is no other relativity, no spin–orbit coupling and no counterpoise correction. The second continuum is C-PCM, with 1.2 times the van der Waals radii (1.32 Å for H, and at least 2.4 Å for metals) and no surface tensions. The values in a vacuum are on the same structures. There most ions with two or more negative charges don't bind their last electrons, which only the basis holds in. Ce has def2-TZVP, with no diffuse functions. Open shells are unrestricted. Several fillings of the centre's open shell were tried where its levels lie close. ", "water": "With outer waters, a water molecule's chemical potential is the step from (H₂O)₁₂ to (H₂O)₁₃, by the means of about 16 searches of each. Without them, it's that of one molecule in the continuum, at 55.34 mol/L.", "properties": "Charges, spins and Wiberg's bond orders are of ωB97M-V's orbitals in SMD, in intrinsic atomic orbitals that are built on the free atoms' Hartree–Fock orbitals. The frontier levels are that calculation's too, where the lowest empty one is often a diffuse state, and the dipole is about the centre of mass.", "tests": "Of 464 species that were searched again with twice the starts, 13 came out over 14 kJ/mol lower with outer waters, which is 2.5 powers of ten in a constant, and 13 as much higher. The largest fall was 25 kJ/mol. Of 925 searches of outer waters on ions that had several, 1 ended over 25 kJ/mol above their middle one, or the lower of two. Such a stray is left out, but wouldn't be noticed in a complex with a ligand, which nearly always has only one. In 189 reactions with no outer waters, ωB97M-V/def2-QZVPPD was 2.9 kJ/mol from the main method on average (4.2% of their free energies' mean size). In 189 reactions with no outer waters, ωB97M-V by Psi4 was 0.9 kJ/mol from the main method on average (1.3% of their free energies' mean size).", "runs": "The runs below include those on rival forms, whose warnings needn't apply to the forms that are used."}, "results": [{"model": "with 12 outer waters", "equation": "[Ce(H₂O)₈]³⁺ + C₂F₃O₂⁻ ⇌ [Ce(C₂F₃O₂)(H₂O)₈]²⁺", "known_error": "Against 553 binding constants that were measured, or follow from measured constants, ωB97M-V's values with 12 outer waters were 2.5 powers of ten off on average (50% of their mean size), with a mean error of +1.8. The other methods' average misses were: PBE0-D3(BJ) 3.3, r²SCAN-D4 2.9, CCSD(T) 2.5 (on 131). Between like-charged cases that differ only in the ion or the ligand, the 2741 changes were off by 67% of their measured mean size, and 92% of the 1754 of a power of ten or more had the right sign. Within one oxidation state, the 2708 changes were off by 67% of their measured mean size, and 92% of the 1736 of a power of ten or more had the right sign. The check of ωB97M-V, whose marks were 2 powers of ten, 50% and 85%, was missed. For the 270 with a ligand that we class, like this one, as binding by one donor, the mean error was +0.3, with a standard deviation of 1.9. For the 51 with this case's charges, the mean error was +0.3, with a standard deviation of 2.1. For the 12 with this ion, the mean error was +1.8, with a standard deviation of 2.0. Too few have this ligand to give an error for those.", "scatter": "Independent searches of one solute's outer waters scatter by about 6 kJ/mol, which here is a standard deviation of about 1.4 in the value.", "log₁₀ K of binding": {"ωB97M-V": 4.7, "PBE0-D3(BJ)": 2.8, "r²SCAN-D4": 4.0}, "agreement": "The 3 methods agree in sign, and span 1.9, or 40% of ωB97M-V's value. They share the structures and the model of the water, whose errors aren't in that spread."}, {"model": "with no outer waters", "equation": "[Ce(H₂O)₈]³⁺ + C₂F₃O₂⁻ ⇌ [Ce(C₂F₃O₂)(H₂O)₈]²⁺", "known_error": "Against 553 binding constants that were measured, or follow from measured constants, ωB97M-V's values with no outer waters were 9.3 powers of ten off on average (185% of their mean size), with a mean error of +9.3. The other methods' average misses were: PBE0-D3(BJ) 10.0, r²SCAN-D4 10.1, LC-ωPBE-D3(BJ) 10.4, CCSD(T) 9.1 (on 188). Between like-charged cases that differ only in the ion or the ligand, the 2741 changes were off by 121% of their measured mean size, and 93% of the 1754 of a power of ten or more had the right sign. Within one oxidation state, the 2708 changes were off by 120% of their measured mean size, and 93% of the 1736 of a power of ten or more had the right sign. The check of ωB97M-V, whose marks were 2 powers of ten, 50% and 85%, was missed. For the 270 with a ligand that we class, like this one, as binding by one donor, the mean error was +6.9, with a standard deviation of 5.1. For the 51 with this case's charges, the mean error was +10.5, with a standard deviation of 5.4. For the 12 with this ion, the mean error was +8.8, with a standard deviation of 4.4. Too few have this ligand to give an error for those.", "log₁₀ K of binding": {"ωB97M-V": 2.3, "PBE0-D3(BJ)": 1.3, "r²SCAN-D4": 3.5, "LC-ωPBE-D3(BJ)": 0.5}, "agreement": "The 4 methods agree in sign, and span 3.0, or 130% of ωB97M-V's value. They share the structures and the model of the water, whose errors aren't in that spread.", "in_another_continuum": {"ωB97M-V in C-PCM": 8.4}}], "free_energy's_parts_kJ_per_mol": {"ωB97M-V energy in a vacuum": -1203.4, "ωB97M-V SMD solvation": 1123.2, "B3LYP-D4 nuclear motion, with spin and symmetry": 66.9, "total with no outer waters": -13.2, "ωB97M-V change to the model with outer waters": -13.4, "total with 12 outer waters": -26.6}, "species": [{"species": "[Ce(H₂O)₈]³⁺", "spin": "doublet", "spins_tried": ["doublet"], "ωB97M-V_⟨S²⟩": 0.75, "coordination_number": 8, "shape": "square antiprismatic", "bonds_to_the_centre": [{"donor": "H₂O", "B3LYP-D4_lengths_Å": [2.553, 2.557, 2.558, 2.562, 2.57, 2.571, 2.587, 2.587], "ωB97M-V_bond_orders": [0.32, 0.32, 0.32, 0.32, 0.31, 0.31, 0.3, 0.3]}], "ωB97M-V_charges_e": {"Ce": 1.59, "H₂O, on average": 0.18}, "ωB97M-V_spin_on_the_centre": 1.0, "most_positive_proton": {"on": "O", "ωB97M-V_charge_e": 0.432, "B3LYP-D4_bond_length_Å": 0.971}, "ωB97M-V_levels_eV": {"highest filled": -9.406, "lowest empty": 0.148}, "ωB97M-V_dipole_D": 0.64, "ωB97M-V_SMD_solvation_energy_kJ_per_mol": -1853.2, "B3LYP-D4_zero_point_energy_kJ_per_mol": 493.0, "symmetry_number": 8, "searched": {"relaxations by the learned potential": 528, "constitutions ranked by DFT": 22, "forms that DFT began to relax": 13}, "other_forms": [{"form": "[Ce(H₂O)₉]³⁺", "spin": "doublet", "shape": "tricapped trigonal prismatic", "donors": {"H₂O": 9}, "free_energy_above_it_with_no_outer_waters_kJ_per_mol": {"ωB97M-V": -2.5, "PBE0-D3(BJ)": 3.0, "r²SCAN-D4": -5.6, "LC-ωPBE-D3(BJ)": 4.5}}, {"form": "[Ce(H₂O)₇]³⁺", "spin": "doublet", "shape": "capped octahedral", "donors": {"H₂O": 7}, "free_energy_above_it_with_no_outer_waters_kJ_per_mol": {"ωB97M-V": 10.2, "PBE0-D3(BJ)": 6.1, "r²SCAN-D4": 14.4, "LC-ωPBE-D3(BJ)": 4.2}}], "forms_compared_with_outer_waters": {"about": "Each is from its own search, and as DFT left it. ", "forms": [{"form": "[Ce(H₂O)₈]³⁺", "spin": "doublet", "shape": "square antiprismatic", "donors": {"H₂O": 8}}, {"form": "[Ce(H₂O)₉]³⁺", "spin": "doublet", "shape": "capped square antiprismatic", "donors": {"H₂O": 9}}]}, "its_clusters_with_outer_waters": [{"hydrogen_bonds_given_to_the_outer_waters": 15, "hydrogen_bonds_taken_from_them": 6, "ωB97M-V_charge_on_them_e": 0.63, "B3LYP-D4_bonds_to_the_centre_Å": {"H₂O": [2.527, 2.54, 2.597, 2.598, 2.6, 2.601, 2.615, 2.618]}, "ωB97M-V_chemical_potential_less_that_with_no_outer_waters_kJ_per_mol": -4.1}, {"hydrogen_bonds_given_to_the_outer_waters": 15, "hydrogen_bonds_taken_from_them": 2, "ωB97M-V_charge_on_them_e": 0.85, "B3LYP-D4_bonds_to_the_centre_Å": {"H₂O": [2.527, 2.531, 2.538, 2.554, 2.568, 2.568, 2.625, 2.665]}, "ωB97M-V_chemical_potential_less_that_with_no_outer_waters_kJ_per_mol": -20.2}]}, {"species": "C₂F₃O₂⁻", "spin": "singlet", "ωB97M-V_most_negative_donor's_charge_e": -0.73, "ωB97M-V_levels_eV": {"highest filled": -10.246, "lowest empty": 1.077}, "ωB97M-V_dipole_D": 6.32, "ωB97M-V_SMD_solvation_energy_kJ_per_mol": -242.4, "B3LYP-D4_zero_point_energy_kJ_per_mol": 67.6, "symmetry_number": 1, "searched": {"relaxations by the learned potential": 132, "constitutions ranked by DFT": 1, "forms that DFT began to relax": 2}, "its_clusters_with_outer_waters": [{"hydrogen_bonds_given_to_the_outer_waters": 0, "hydrogen_bonds_taken_from_them": 4, "ωB97M-V_charge_on_them_e": -0.23, "ωB97M-V_chemical_potential_less_that_with_no_outer_waters_kJ_per_mol": 12.7}, {"hydrogen_bonds_given_to_the_outer_waters": 0, "hydrogen_bonds_taken_from_them": 4, "ωB97M-V_charge_on_them_e": -0.25, "ωB97M-V_chemical_potential_less_that_with_no_outer_waters_kJ_per_mol": 9.7}, {"hydrogen_bonds_given_to_the_outer_waters": 0, "hydrogen_bonds_taken_from_them": 4, "ωB97M-V_charge_on_them_e": -0.25, "ωB97M-V_chemical_potential_less_that_with_no_outer_waters_kJ_per_mol": 10.7}]}, {"species": "[Ce(C₂F₃O₂)(H₂O)₈]²⁺", "spin": "doublet", "spins_tried": ["doublet"], "ωB97M-V_⟨S²⟩": 0.75, "coordination_number": 9, "shape": "tricapped trigonal prismatic", "bonds_to_the_centre": [{"donor": "carboxyl O of C₂F₃O₂", "B3LYP-D4_lengths_Å": [2.607], "ωB97M-V_bond_orders": [0.3]}, {"donor": "H₂O", "B3LYP-D4_lengths_Å": [2.589, 2.59, 2.591, 2.595, 2.597, 2.606, 2.619, 2.62], "ωB97M-V_bond_orders": [0.3, 0.3, 0.3, 0.3, 0.3, 0.29, 0.28, 0.28]}], "ωB97M-V_charges_e": {"Ce": 1.49, "C₂F₃O₂": -0.72, "H₂O, on average": 0.15}, "ωB97M-V_spin_on_the_centre": 1.01, "most_positive_proton": {"on": "O", "ωB97M-V_charge_e": 0.428, "B3LYP-D4_bond_length_Å": 0.971}, "ωB97M-V_levels_eV": {"highest filled": -9.191, "lowest empty": 0.251}, "ωB97M-V_dipole_D": 23.72, "ωB97M-V_SMD_solvation_energy_kJ_per_mol": -972.3, "B3LYP-D4_zero_point_energy_kJ_per_mol": 574.6, "symmetry_number": 2, "searched": {"relaxations by the learned potential": 880, "constitutions ranked by DFT": 58, "forms that DFT began to relax": 26}, "other_forms": [{"form": "[Ce(C₂F₃O₂)(H₂O)₇]²⁺", "spin": "doublet", "shape": "dodecahedral", "donors": {"carboxyl O of C₂F₃O₂": 1, "H₂O": 7}, "free_energy_above_it_with_no_outer_waters_kJ_per_mol": {"ωB97M-V": -3.5, "PBE0-D3(BJ)": -9.9, "r²SCAN-D4": 0.1, "LC-ωPBE-D3(BJ)": -12.1}}, {"form": "[Ce(C₂F₃O₂)(H₂O)₆]²⁺", "spin": "doublet", "shape": "square antiprismatic", "donors": {"carboxyl O of C₂F₃O₂": 2, "H₂O": 6}, "free_energy_above_it_with_no_outer_waters_kJ_per_mol": {"ωB97M-V": 6.7, "PBE0-D3(BJ)": 2.0, "r²SCAN-D4": 14.9, "LC-ωPBE-D3(BJ)": -4.7}}], "B3LYP-D4_harmonic_wavenumbers_cm⁻¹": "12i 28 39 47 51 58 63 75 79 87 92 95 100 104 110 112 119 124 126 133 136 144 147 156 165 188 201 212 219 220 232 241 248 260 269 278 286 290 307 312 320 326 337 338 407 407 413 418 420 428 431 443 445 455 517 596 655 707 754 807 860 1097 1146 1202 1475 1552 1563 1565 1566 1569 1571 1577 1595 1673 3528 3589 3747 3752 3757 3757 3758 3759 3807 3811 3829 3832 3836 3836 3837 3837", "B3LYP-D4_atoms_Å": "Ce 0.000 0.000 0.000; O -0.004 1.478 -2.148; C -0.069 1.131 -3.346; C -0.050 2.279 -4.405; F -0.147 3.498 -3.857; F 1.098 2.243 -5.114; F -1.065 2.146 -5.281; O -0.135 -0.023 -3.818; O 1.321 -1.324 -1.793; O -1.270 2.261 0.250; O 1.935 1.728 -0.073; O -2.270 -0.353 1.257; O 2.173 -1.000 1.070; O -1.754 -0.959 -1.658; O -0.253 -2.483 0.691; O 0.198 0.712 2.482; H 0.946 -1.025 -2.650; H 2.268 -1.117 -1.832; H -2.174 2.142 0.581; H -1.365 2.670 -0.626; H 2.113 2.223 0.743; H 1.758 2.399 -0.751; H -2.209 -0.919 2.043; H -2.950 -0.765 0.701; H 2.869 -0.343 1.229; H 2.030 -1.432 1.927; H -1.349 -0.866 -2.545; H -1.933 -1.906 -1.549; H 0.374 -3.091 0.268; H -1.130 -2.868 0.532; H -0.343 1.474 2.744; H 1.099 0.923 2.774", "forms_compared_with_outer_waters": {"about": "Each is from its own search, and as DFT left it. Their free energies are by ωB97M-V and the learned potential's vibrations, and are unsure by about 10 kJ/mol. ", "forms": [{"form": "[Ce(C₂F₃O₂)(H₂O)₈]²⁺", "spin": "doublet", "shape": "tricapped trigonal prismatic", "donors": {"carboxyl O of C₂F₃O₂": 1, "H₂O": 8}, "free_energy_kJ_per_mol": 0}, {"form": "[Ce(C₂F₃O₂)(H₂O)₇]²⁺", "spin": "doublet", "shape": "square antiprismatic", "donors": {"carboxyl O of C₂F₃O₂": 1, "H₂O": 7}, "free_energy_kJ_per_mol": 10}]}, "its_clusters_with_outer_waters": [{"hydrogen_bonds_given_to_the_outer_waters": 14, "hydrogen_bonds_taken_from_them": 5, "ωB97M-V_charge_on_them_e": 0.54, "B3LYP-D4_bonds_to_the_centre_Å": {"carboxyl O of C₂F₃O₂": [2.588], "H₂O": [2.528, 2.562, 2.587, 2.619, 2.625, 2.632, 2.666, 2.707]}, "ωB97M-V_chemical_potential_less_that_with_no_outer_waters_kJ_per_mol": -14.5}], "the_first_cluster's_B3LYP-D4_atoms_Å": "Ce 0.000 0.000 0.000; O 0.267 1.238 -2.257; C 0.322 0.885 -3.455; C 1.055 1.914 -4.376; F 0.519 3.146 -4.253; F 2.356 2.010 -4.027; F 1.011 1.585 -5.674; O -0.104 -0.153 -3.993; O 1.733 -1.198 -1.397; O -1.635 1.989 -0.251; O 1.570 2.091 0.154; O -2.472 -0.588 0.934; O 2.094 -0.498 1.573; O -1.323 -1.277 -1.874; O -0.196 -2.432 0.781; O -0.372 0.777 2.487; H 1.601 -1.934 -2.045; H 2.653 -1.257 -1.066; H -2.151 2.154 0.564; H -1.160 2.824 -0.452; H 1.797 2.276 1.091; H 1.102 2.890 -0.185; H -2.460 -1.458 1.361; H -3.107 -0.664 0.177; H 2.904 -0.678 1.039; H 2.032 -1.245 2.214; H -0.900 -1.026 -2.733; H -1.312 -2.257 -1.797; H 0.679 -2.876 0.777; H -0.748 -2.973 0.173; H -1.199 1.297 2.592; H 0.370 1.331 2.810; O 2.323 -3.734 0.903; H 2.259 -3.484 1.853; H 2.938 -3.091 0.515; O -2.914 1.757 2.229; H -3.053 0.835 1.911; H -3.681 1.992 2.772; O -3.905 -0.604 -1.367; H -3.030 -0.861 -1.748; H -4.494 -1.350 -1.550; O 1.863 -2.594 3.371; H 2.452 -2.551 4.138; H 0.970 -2.292 3.687; O 2.120 1.885 2.837; H 2.351 0.971 2.538; H 2.780 2.151 3.493; O 0.015 4.160 -0.806; H 0.118 4.409 -1.738; H -0.058 4.998 -0.321; O -0.564 -1.556 3.978; H -0.519 -0.700 3.488; H -0.699 -1.310 4.906; O 1.450 -3.267 -3.125; H 0.620 -3.204 -3.622; H 1.318 -4.018 -2.500; O 4.158 -0.847 -0.177; H 5.027 -1.261 -0.072; H 4.308 0.086 -0.481; O 1.071 -5.147 -1.131; H 1.523 -4.769 -0.343; H 1.332 -6.078 -1.177; O -1.380 -3.942 -1.204; H -2.163 -4.503 -1.104; H -0.598 -4.543 -1.231; O 4.050 1.715 -1.013; H 4.649 2.372 -0.626; H 3.165 1.911 -0.621"}], "run_times": ["a search by a learned potential (OrbMol-v2, with a cheap continuum), with single points by B3LYP-D4 in C-PCM water in PySCF, 4 runs (3 to 31 atoms): 18 to 640 s each on 8 vCPUs (AMD EPYC, Intel Xeon).", "relaxation of the likeliest forms by B3LYP-D4 in C-PCM water, in PySCF, 7 runs (28 to 32 atoms): 551 to 8,420 s each on 16 vCPUs (AMD EPYC, Intel Xeon).", "a search by a learned potential (OrbMol-v2, with a cheap continuum), with single points and forces by B3LYP-D4 in C-PCM water in PySCF, 3 runs (29 to 32 atoms): 680 to 2,776 s each on 8 vCPUs (AMD EPYC, Intel Xeon).", "a search by a learned potential (OrbMol-v2, with a cheap continuum and a closed-shell stand-in for the centre), with single points by B3LYP-D4 in C-PCM water in PySCF, 2 runs (28 to 35 atoms): 506 to 1,599 s each on 8 vCPUs (AMD EPYC).", "a search by a learned potential (OrbMol-v2, with a cheap continuum and a closed-shell stand-in for the centre), with single points and forces by B3LYP-D4 in C-PCM water in PySCF, 2 runs (28 to 32 atoms): 740 to 3,396 s each on 8 vCPUs (AMD EPYC).", "relaxation of the likeliest forms by B3LYP-D4 in C-PCM water, in PySCF (19 atoms): 372 s on 8 vCPUs (AMD EPYC).", "relaxation of the likeliest forms by B3LYP-D4 in C-PCM water, in PySCF, 2 runs (3 to 7 atoms): 17 to 52 s each on 4 vCPUs (AMD EPYC).", "vibrations by B3LYP-D4 in C-PCM water, in PySCF, 2 runs (3 to 7 atoms): 5 to 68 s each on 4 vCPUs (AMD EPYC).", "def2-TZVPD single points in PySCF, in four functionals in SMD water, and in ωB97M-V also in C-PCM and a vacuum, 6 runs (3 to 25 atoms): 11 to 1,155 s each on 4 vCPUs (AMD EPYC, Intel Xeon).", "def2-TZVPD single points in PySCF, in four functionals in SMD water, and in ωB97M-V also in C-PCM and a vacuum, 14 runs (23 to 32 atoms): 748 to 2,415 s each on 8 vCPUs (AMD EPYC, Intel Xeon).", "vibrations by B3LYP-D4 in C-PCM water, in PySCF, 6 runs (26 to 32 atoms): 1,001 to 1,602 s each on 32 vCPUs (AMD EPYC, Intel Xeon).", "vibrations by B3LYP-D4 in C-PCM water, in PySCF, 2 runs (22 to 25 atoms): 736 to 1,107 s each on 16 vCPUs (AMD EPYC).", "a search of outer waters by a learned potential (OrbMol-v2, with a cheap continuum), 9 runs (43 to 68 atoms): 445 to 2,031 s each on 32 vCPUs (AMD EPYC, Intel Xeon).", "relaxation with outer waters by B3LYP-D4 in C-PCM water, in PySCF, 12 runs (61 to 68 atoms): 1,302 to 4,972 s each on 32 vCPUs (AMD EPYC, Intel Xeon).", "a search of outer waters by a learned potential (OrbMol-v2, with a cheap continuum), with a closed-shell stand-in for the centre, 6 runs (61 to 68 atoms): 1,698 to 2,475 s each on 32 vCPUs (AMD EPYC).", "def2-TZVPD single points in PySCF, in three functionals in SMD water, 4 runs (61 to 64 atoms): 1,321 to 1,954 s each on 32 vCPUs (AMD EPYC, Intel Xeon).", "vibrations with outer waters by B3LYP-D4 in C-PCM water, in PySCF, 21 runs (43 to 68 atoms): 1,375 to 4,024 s each on 32 vCPUs (AMD EPYC, Intel Xeon).", "relaxation with outer waters by B3LYP-D4 in C-PCM water, in PySCF, 3 runs (43 atoms): 637 to 740 s each on 16 vCPUs (AMD EPYC).", "def2-TZVPD single points in PySCF, in three functionals in SMD water, 3 runs (43 atoms): 698 to 755 s each on 16 vCPUs (AMD EPYC).", "def2-TZVPD single points in PySCF, in three functionals in SMD water, 2 runs (65 to 68 atoms): 1,427 to 1,612 s each on 60 vCPUs (Intel Xeon)."]}